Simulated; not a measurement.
{"material": "amorphous SiO₂/largely crystalline HfO₂ with an oxide layer of 50% Mo and 50% Pr", "family": "dipole layers between amorphous silica and largely crystalline hafnia", "design": {"dopant": "Pr", "codopant": "Mo", "share": 50}, "added_cations_1e14_per_cm2": {"Mo": 3.63, "Pr": 3.63}, "method": "Learned potentials made this structure. NEP89 quenched the two films, and PET-MAD relaxed them, and then, with every mass set to 25 u, melted the middle of the stack at 5000 K, held it at 3200 K for 4.5 ps, cooled it to 1400 K in 9 ps and then to 100 K, and relaxed it. r²SCAN in our DFT code at 500 eV (PAW, Γ point, dipole correction) then relaxed it for up to 12 steps, towards 0.12 eV/Å. Atoms tagged 0 stayed where the potentials put them, and those tagged 2 moved as one body. The undoped stacks' and crystalline oxides' values were calculated beforehand in our DFT code, with the same PAW files. A threshold shift is the vacuum step of a blank, which is the same stack with a layer of HfO₂, less this stack's. The learned potential is poor for open 4f shells, so it melted La in place of Pr, and only the DFT relaxation tells the two apart. There Pr is trivalent, with its 4f electrons held in the core, so their levels are left out of the gap.", "check_against_measurements": "This method missed its check: for six elements, differences between mean shifts were 0.32 V off, where 0.25 was allowed and predicting no change gives 0.44. That supports a large change's direction, and not its size. The other quantities are unchecked. No measured shift was compared for Mo. No measured shift was compared for Pr.", "limits": "There is no silicon channel, gate metal or fixed charge, and the layer was put at the interface by hand. The potentials have no explicit long-range electrostatics. PET-MAD's energies favour large dipoles more than r²SCAN's do, so it probably exaggerates differences between layers. The slab's free faces can set its gap. The melt's height is fixed by an assumed volume for each oxide, which the added thickness mostly repeats.", "note": "This is one small glass. Its step scatters from glass to glass by 0.6 to 1.2 V, depending on the layer, so only the mean of many is a prediction. A state's shares are as our DFT code divides it among the atoms, and another division would give other shares.", "caution": "Some of these results are doubtful; see the notes after them.", "zero_of_the_shifts": "The blank only adds HfO₂ to HfO₂, which should shift nothing, yet its vacuum step lies 0.26 ± 0.05 V from that of the stack with no layer, for an unknown cause. So the zero of these shifts is unsure by about that much, and those from the blank were mostly more negative than the measured ones.", "threshold_shift_of_all_cells_V": {"mean": -0.447, "standard_error": 0.077, "cells": 127, "mean_from_the_stack_with_no_layer": -0.185}, "r2SCAN": {"vacuum_step_hafnia_less_silica_eV": -0.751, "slab_gap_eV": 2.534, "highest_filled_state_shares": {"O": 0.95, "Si": 0.0, "Hf": 0.05, "Mo": 0.0, "Pr": 0.0}, "lowest_empty_state_shares": {"O": 0.39, "Si": 0.0, "Hf": 0.03, "Mo": 0.55, "Pr": 0.03}, "threshold_shift_V": -0.016, "largest_force_left_eV_per_angstrom": 0.113, "dopants": {"Mo": {"effective_coordination_number": 4.25, "oxygen_bond_angstrom": 1.81, "share_of_its_oxygens_on_Si": 0.26, "share_of_its_oxygens_on_Hf": 0.42}, "Pr": {"effective_coordination_number": 6.39, "oxygen_bond_angstrom": 2.434, "share_of_its_oxygens_on_Si": 0.45, "share_of_its_oxygens_on_Hf": 0.23}}, "Si_O_Si_bridges": 43, "oxygens_on_one_Si": 11, "O_O_bonds": 0}, "structure_from_the_learned_potentials": {"cell_angstrom": [10.5, 10.5, 30.0], "elements": "O Si Si O O Si Si O O Si O O O O O O Si Si O O O O O Si O O O O O Si O O Si Si Si O O O O O Si O Si O O Si O Si O O O O O O Si Si Si O Si O Si O O O O O Si Si Si O O O O O Hf O O O O O Hf O Hf O Hf O O O O Hf O O O O O Hf O Hf Hf O Hf O O Hf Hf O O O O Hf O O Hf O O Hf Hf O Hf Hf O Hf Hf O O O Hf O O O O Hf O Hf O O Hf Hf O O O O O O O Mo Mo Pr Pr Mo O O Mo O O O O O O O O O O O O Pr O O Pr O", "tags": "10001001011011011111001100001111101001110010110010011001110010110010011122221221212122121122222112222121121211221221121211111121211221122211111111111111111111111111111111", "positions_angstrom": [[2.336, 1.939, 10.33], [0.858, 0.258, 6.497], [0.683, 7.931, 6.15], [0.767, 7.976, 7.78], [7.322, 2.236, 12.499], [5.648, 7.048, 6.404], [1.409, 3.101, 6.562], [1.868, 2.469, 12.79], [6.904, 7.275, 5.352], [2.828, 8.07, 11.045], [9.866, 8.871, 12.767], [8.52, 2.298, 8.025], [6.011, 1.282, 20.894], [6.024, 10.022, 15.605], [2.857, 6.079, 7.869], [2.2, 8.975, 9.87], [1.746, 3.592, 13.902], [6.266, 9.438, 17.31], [9.707, 6.065, 11.442], [2.603, 6.555, 10.504], [10.346, 3.455, 6.304], [1.143, 9.414, 5.616], [0.658, 0.449, 11.738], [10.004, 9.866, 11.477], [4.306, 6.373, 5.748], [8.108, 4.556, 6.803], [7.948, 8.412, 7.436], [8.141, 2.042, 5.552], [8.601, 0.158, 11.442], [7.647, 2.58, 9.35], [7.456, 4.823, 11.667], [0.906, 4.184, 10.537], [5.731, 7.796, 10.334], [8.178, 8.204, 5.816], [7.158, 0.854, 11.601], [1.36, 10.481, 8.02], [1.685, 6.778, 5.622], [6.361, 10.286, 12.512], [6.285, 9.054, 9.433], [1.188, 5.002, 13.136], [8.206, 0.493, 6.105], [6.148, 6.028, 7.552], [8.242, 3.416, 11.909], [6.993, 0.261, 7.2], [9.677, 5.524, 17.282], [0.156, 4.767, 11.856], [1.627, 2.932, 8.15], [8.802, 3.104, 6.628], [10.17, 9.258, 9.942], [5.395, 8.51, 7.133], [6.852, 3.969, 9.054], [8.774, 2.937, 10.45], [4.986, 6.524, 9.618], [9.749, 0.4, 6.62], [2.838, 5.842, 6.275], [2.035, 3.35, 9.663], [8.145, 6.07, 10.865], [7.08, 7.306, 11.17], [6.639, 9.308, 7.869], [1.596, 1.596, 5.929], [2.074, 1.235, 11.756], [2.412, 4.269, 5.99], [4.484, 8.341, 11.247], [6.754, 1.401, 10.071], [9.667, 7.594, 5.626], [8.064, 9.692, 5.111], [3.505, 5.85, 9.356], [0.899, 9.18, 8.871], [7.376, 5.182, 8.121], [8.262, 6.002, 9.23], [9.641, 3.73, 12.641], [3.395, 4.26, 9.618], [4.605, 6.661, 23.078], [4.274, 8.411, 24.889], [3.126, 10.161, 24.463], [7.083, 4.911, 24.843], [6.012, 4.897, 21.263], [9.528, 8.414, 24.886], [7.126, 10.164, 22.883], [0.928, 10.188, 19.34], [0.462, 1.411, 23.356], [0.608, 6.671, 19.381], [5.719, 4.91, 23.364], [8.592, 8.416, 21.034], [3.129, 3.161, 24.46], [1.831, 4.916, 24.839], [3.874, 10.186, 19.331], [7.132, 6.655, 22.881], [2.317, 6.262, 15.926], [7.424, 10.132, 20.693], [4.602, 3.161, 23.07], [4.6, 10.164, 23.078], [9.853, 6.665, 23.073], [1.83, 1.411, 24.829], [9.527, 4.916, 24.889], [2.314, 10.232, 20.774], [3.252, 8.415, 21.056], [8.382, 6.662, 24.466], [5.717, 1.413, 23.368], [9.525, 1.407, 24.884], [8.38, 3.162, 24.471], [4.433, 5.553, 17.208], [1.877, 3.165, 22.877], [2.114, 3.263, 20.76], [4.746, 5.01, 19.631], [7.132, 3.162, 22.885], [3.282, 1.564, 20.837], [9.853, 3.165, 23.081], [0.743, 1.539, 21.165], [10.007, 1.419, 19.525], [9.846, 10.161, 23.068], [7.086, 8.411, 24.835], [10.016, 4.871, 19.411], [1.877, 10.158, 22.876], [1.881, 6.661, 22.876], [7.392, 3.151, 20.682], [7.373, 6.76, 20.768], [4.271, 1.416, 24.889], [4.706, 8.304, 19.591], [3.129, 6.66, 24.464], [8.554, 7.146, 18.855], [4.666, 1.633, 19.252], [2.087, 6.69, 20.793], [5.989, 6.605, 19.351], [0.684, 4.856, 21.188], [4.932, 8.354, 17.371], [0.468, 4.915, 23.362], [4.118, 1.106, 14.641], [1.833, 8.413, 24.833], [8.854, 3.118, 19.197], [0.772, 8.436, 21.258], [8.38, 10.161, 24.465], [7.083, 1.416, 24.844], [10.113, 8.565, 19.618], [5.981, 8.436, 21.26], [4.273, 4.907, 24.884], [0.466, 8.415, 23.358], [5.715, 8.412, 23.364], [8.526, 1.406, 20.992], [6.36, 2.556, 15.476], [3.469, 3.413, 19.151], [8.909, 10.22, 19.217], [3.271, 0.286, 12.103], [3.434, 6.68, 19.246], [3.05, 8.555, 15.45], [4.004, 7.048, 16.168], [10.435, 1.258, 15.541], [1.079, 7.758, 14.41], [2.531, 4.066, 16.996], [9.077, 7.218, 17.017], [2.993, 3.883, 14.807], [4.034, 2.1, 17.175], [5.237, 1.396, 15.954], [0.947, 10.43, 15.111], [0.621, 2.937, 15.021], [7.578, 8.523, 16.715], [9.175, 7.261, 15.171], [5.914, 0.582, 17.678], [5.072, 6.977, 14.818], [3.27, 4.968, 21.095], [8.876, 0.783, 14.877], [6.517, 9.262, 18.997], [8.493, 5.053, 20.728], [5.988, 3.302, 19.237], [0.88, 3.35, 19.063], [7.907, 9.22, 14.157], [2.297, 8.178, 12.554], [10.41, 8.286, 17.34], [4.27, 9.53, 13.568], [10.31, 1.357, 17.278]]}, "structure_after_r2SCAN": {"cell_angstrom": [10.5, 10.5, 30.0], "elements": "O Si Si O O Si Si O O Si O O O O O O Si Si O O O O O Si O O O O O Si O O Si Si Si O O O O O Si O Si O O Si O Si O O O O O O Si Si Si O Si O Si O O O O O Si Si Si O O O O O Hf O O O O O Hf O Hf O Hf O O O O Hf O O O O O Hf O Hf Hf O Hf O O Hf Hf O O O O Hf O O Hf O O Hf Hf O Hf Hf O Hf Hf O O O Hf O O O O Hf O Hf O O Hf Hf O O O O O O O Mo Mo Pr Pr Mo O O Mo O O O O O O O O O O O O Pr O O Pr O", "tags": "10001001011011011111001100001111101001110010110010011001110010110010011122221221212122121122222112222121121211221221121211111121211221122211111111111111111111111111111111", "positions_angstrom": [[2.538, 2.078, 10.342], [0.858, 0.258, 6.497], [0.683, 7.931, 6.15], [0.767, 7.976, 7.78], [7.352, 2.321, 12.443], [5.648, 7.048, 6.404], [1.409, 3.101, 6.562], [1.888, 2.603, 12.783], [6.904, 7.275, 5.352], [2.855, 8.113, 11.112], [10.142, 9.232, 12.727], [8.52, 2.298, 8.025], [6.243, 2.004, 20.554], [6.153, 10.588, 15.32], [2.857, 6.079, 7.869], [2.143, 8.974, 9.932], [1.95, 3.9, 13.713], [6.48, 10.113, 17.017], [9.732, 6.167, 11.327], [2.649, 6.605, 10.524], [10.346, 3.455, 6.304], [1.143, 9.414, 5.616], [0.49, 0.896, 11.411], [10.049, 10.103, 11.366], [4.306, 6.373, 5.748], [8.108, 4.556, 6.803], [7.948, 8.412, 7.436], [8.141, 2.042, 5.552], [8.536, 0.164, 11.475], [7.667, 2.612, 9.338], [7.492, 4.898, 11.63], [0.916, 4.239, 10.421], [5.739, 7.873, 10.335], [8.178, 8.204, 5.816], [7.131, 0.96, 11.533], [1.36, 10.481, 8.02], [1.685, 6.778, 5.622], [6.305, 10.419, 12.416], [6.294, 9.121, 9.428], [1.299, 5.187, 12.899], [8.206, 0.493, 6.105], [6.148, 6.028, 7.552], [8.292, 3.504, 11.88], [6.993, 0.261, 7.2], [9.879, 6.154, 17.044], [0.2, 4.887, 11.736], [1.627, 2.932, 8.15], [8.802, 3.104, 6.628], [10.139, 9.371, 9.89], [5.395, 8.51, 7.133], [6.852, 3.969, 9.054], [8.795, 2.971, 10.429], [5.002, 6.618, 9.592], [9.749, 0.4, 6.62], [2.838, 5.842, 6.275], [2.102, 3.424, 9.618], [8.16, 6.146, 10.819], [7.1, 7.374, 11.128], [6.639, 9.308, 7.869], [1.596, 1.596, 5.929], [2.004, 1.403, 11.694], [2.412, 4.269, 5.99], [4.508, 8.453, 11.236], [6.746, 1.445, 10.013], [9.667, 7.594, 5.626], [8.064, 9.692, 5.111], [3.53, 5.922, 9.357], [0.899, 9.18, 8.871], [7.376, 5.182, 8.121], [8.258, 6.032, 9.19], [9.703, 3.857, 12.57], [3.458, 4.33, 9.582], [4.848, 7.401, 22.746], [4.518, 9.15, 24.557], [3.37, 10.901, 24.131], [7.327, 5.651, 24.511], [6.245, 5.604, 20.92], [9.771, 9.154, 24.554], [7.37, 10.904, 22.552], [1.146, 10.905, 19.009], [0.706, 2.151, 23.025], [0.794, 7.393, 19.081], [5.962, 5.65, 23.033], [8.835, 9.127, 20.717], [3.372, 3.9, 24.129], [2.075, 5.656, 24.507], [4.076, 10.893, 18.998], [7.376, 7.395, 22.55], [2.501, 6.773, 15.796], [7.656, 10.849, 20.388], [4.846, 3.901, 22.738], [4.844, 10.904, 22.747], [10.097, 7.404, 22.742], [2.073, 2.151, 24.497], [9.77, 5.656, 24.558], [2.537, 10.946, 20.445], [3.486, 9.131, 20.76], [8.626, 7.401, 24.134], [5.961, 2.153, 23.036], [9.768, 2.147, 24.553], [8.624, 3.902, 24.14], [4.669, 6.078, 17.026], [2.12, 3.905, 22.545], [2.356, 3.968, 20.429], [4.972, 5.707, 19.25], [7.376, 3.902, 22.553], [3.526, 2.271, 20.523], [10.096, 3.905, 22.749], [0.99, 2.266, 20.842], [10.21, 2.127, 19.239], [10.09, 10.901, 22.736], [7.329, 9.151, 24.503], [10.244, 5.561, 19.106], [2.12, 10.898, 22.544], [2.125, 7.401, 22.545], [7.606, 3.88, 20.355], [7.59, 7.477, 20.456], [4.515, 2.156, 24.557], [4.926, 9.032, 19.297], [3.372, 7.4, 24.132], [8.707, 7.858, 18.567], [4.895, 2.32, 18.92], [2.312, 7.42, 20.445], [6.183, 7.326, 19.062], [0.93, 5.565, 20.856], [5.199, 8.973, 17.122], [0.711, 5.655, 23.03], [4.328, 1.556, 14.246], [2.077, 9.153, 24.502], [9.075, 3.826, 18.896], [1.013, 9.184, 20.917], [8.624, 10.9, 24.133], [7.326, 2.155, 24.512], [10.337, 9.289, 19.29], [6.223, 9.169, 20.946], [4.517, 5.647, 24.552], [0.71, 9.155, 23.026], [5.958, 9.152, 23.033], [8.754, 2.13, 20.701], [6.448, 3.173, 15.09], [3.7, 4.073, 18.82], [9.122, 10.931, 18.919], [2.923, 0.221, 12.123], [3.611, 7.464, 18.849], [3.17, 9.132, 15.503], [4.153, 7.618, 16.082], [10.592, 1.77, 15.331], [1.159, 8.378, 14.479], [2.718, 4.578, 16.697], [9.242, 7.828, 16.773], [3.25, 4.28, 14.498], [4.177, 2.659, 16.836], [5.372, 1.981, 15.588], [1.107, 10.918, 14.98], [0.873, 3.447, 14.964], [7.826, 9.254, 16.446], [9.226, 7.766, 14.932], [6.148, 1.272, 17.318], [5.136, 7.578, 14.66], [3.5, 5.707, 20.705], [9.058, 1.304, 14.607], [6.733, 9.996, 18.703], [8.72, 5.776, 20.404], [6.214, 4.008, 18.894], [1.112, 4.043, 18.716], [8.069, 9.716, 14.007], [2.45, 8.167, 12.653], [10.618, 8.898, 16.978], [4.343, 9.803, 13.51], [10.392, 1.93, 17.044]]}, "notes_on_the_results": {"known_limit": "Where our DFT code holds a lanthanide's 4f shell in the core, it uses pslibrary's PAW files with an added f projector. That projector was set by agreement with VASP, so a repeat in VASP isn't wholly independent. "}, "run_times": ["melt and quench of 2 cells with the learned potential PET-MAD, 64 runs (170 atoms): 4,188 to 8,327 s each on 4 vCPUs (AMD EPYC).", "r²SCAN relaxation in our DFT code, 128 runs (170 atoms): 178 to 1,289 s each on 16 vCPUs (AMD EPYC, Intel Xeon).", "HSE06 single point in our DFT code, 4 runs (170 atoms): 519 to 1,327 s each on 16 vCPUs (AMD EPYC, Intel Xeon)."]}